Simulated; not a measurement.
{"formula": "CuScO2", "space_group": "R-3m", "property": "point defect", "of": {"defect": "Sc on Cu's site"}, "method": {"name": "r²SCAN supercell at one k-point, searched from several starting structures in PBEsol, relaxed in VASP, given its energies by single points in our DFT code, corrected for its size, and set against HSE06's band edges", "program": "VASP 6.6.1 for the supercells' structures, with our DFT code for their energies, our DFT code for the band edges and the permittivity, and pydefect 0.10.1 for the correction", "known_error": "This sort of defect wasn't checked systematically, but donors' levels deeper than 0.1 eV were 0.4 eV from measured ones on average, and anion vacancies' 0.6 eV; formation energies were 0.5 eV off for Schottky and Frenkel pairs, nearly all in halides, and a like calculation of neutral oxygen vacancies was 0.8 eV off. All those tests but the oxygen vacancies' had VASP's energies for the supercells, and not our DFT code's. The cells weren't relaxed again in our DFT code, which would usually change the energies only slightly. A capture's relaxation and emission peak are more sensitive to that."}, "notes": ["Charges from +2 to −4 were calculated, in a supercell of 60 atoms whose images lie 9.6 Å apart. There, at one mean-value k-point, away from Γ, VASP relaxed 22 defect structures with PBEsol, and then, with r²SCAN, the best at each charge that the defect held. A relaxation stops, often at its first step in the second functional, once it is predicted to gain under 4 meV more in the first or 8 meV in the second, and that gain is counted. One that runs out of steps may have up to 50 meV left. The size correction (after Kumagai and Oba) uses a static permittivity of 8.0 to 14.8 by axis.", "O₂ is taken as no richer than at 1000 K and 1 bar, and all else is at 0 K.", "The remaining notes are on the crystal's structure and ground state.", "r²SCAN binds monovalent Cu in oxides too weakly against divalent Cu and the metal, by about 0.1 eV for each Cu atom in our test against measurement. So it makes Cu₂O unstable against CuO and Cu, though the real one is stable.", "r²SCAN puts Cu's and Ag's filled d levels too high, so such a compound's gap is typically 0.8 to 1.5 eV too narrow, and can close."], "caution": "Some of these results are doubtful; see the notes after them.", "values": {"host_band_gap_eV": 3.6, "stable_charges": [2, 1, 0, -1, -2, -4], "further_charges_may_be_stable": true, "transition_levels": [{"charges": "+2/+1", "above_valence_band_eV": 2.1, "below_conduction_band_eV": 1.49}, {"charges": "+1/0", "above_valence_band_eV": 2.4, "below_conduction_band_eV": 1.2}, {"charges": "0/-1", "above_valence_band_eV": 2.9, "below_conduction_band_eV": 0.7}, {"charges": "-1/-2", "above_valence_band_eV": 3.13, "below_conduction_band_eV": 0.47}, {"charges": "-2/-4", "above_valence_band_eV": null, "below_conduction_band_eV": null}], "formation_energy_with_fermi_level_at_valence_band_top_eV": {"+2": 1.64, "+1": 3.74, "0": 6.14, "-1": 9.04, "-2": 12.17, "-3": 15.75, "-4": null}, "formation_energy_with_fermi_level_in_mid_gap_eV": 5.23, "growth_for_these_energies": {"favours_the_defect": "most", "chemical_potentials_from_elements_at_0_K_eV": {"Sc": -7.33, "Cu": 0.0}, "in_equilibrium_with": ["the phases into which the crystal would decompose, in its place", "elemental Cu", "solid Sc₂O₃ from the Materials Project"]}, "unpaired_electrons": {"+2": 0, "+1": 1, "0": 0, "-1": 1, "-2": 0, "-4": 0}, "capture_of_a_carrier": {"charge_before": 1, "captures": "hole", "zero_phonon_line_eV": 2.1, "relaxation_energy_eV": 0.57, "mean_phonon_energy_meV": 52, "huang_rhys_factor": null, "classical_barrier_to_nonradiative_capture_eV": null, "emission_peak_if_radiative_eV": 1.54, "emission_width_at_300_K_eV": 0.46}}, "structure": {"cell": {"a": 3.216, "c": 17.031}, "sites": [["Cu", "3a", 0, 0, 0], ["Sc", "3b", 0, 0, 0.5], ["O", "6c", 0, 0, 0.107]], "relaxed_in": "r²SCAN", "starting_structure": "a measured one from the Crystallography Open Database"}, "ground_state": {"method": "r²SCAN", "program": "our DFT code", "energy_above_hull_meV_per_atom": 12, "magnetic_order": "none"}, "notes_on_the_results": {"notes": ["Aligned by the mean electrostatic potential, HSE06's valence-band top lies 0.71 eV below r²SCAN's, and its conduction-band bottom 0.38 eV above r²SCAN's, whose gap is 2.51 eV with the supercell's settings. Unless it is said below, a deep level stays put while those edges move, so its depth changes by that edge's shift.", "The formation energies and levels are from single points in our DFT code with r²SCAN, at the same k-point, on the structures that VASP relaxed: the perfect cell's and the defect's at charges of +2, +1, 0, −1, −2, −3 and −4. The elements' energies are our DFT code's too, as the chemical potentials are. The structures, the spins, the orbitals that decide which states count and the relaxation that follows a capture are VASP's. So are r²SCAN's own gap and band edges above.", "A charge between −2 and −4 may be stable too.", "At a charge of +2, it has 2 O at 1.96 Å, where Cu had 2 O at 1.82 Å, and lies 1.1 Å off the site. At a charge of +1, with one unpaired electron and 60% of the atoms' spin on one Sc, it has 2 O at 1.98 Å, where Cu had 2 O at 1.82 Å, and lies 0.8 Å off the site. At a charge of 0, it has 2 O at 1.95 Å, where Cu had 2 O at 1.82 Å. At a charge of −1, with one unpaired electron and 37% of the atoms' spin on one Sc, it has 2 O at 1.98 Å, where Cu had 2 O at 1.82 Å, and 2 Cu atoms have moved 0.7 Å towards the defect's site. At a charge of −2, it has 2 O at 1.98 Å, where Cu had 2 O at 1.82 Å, and 2 Cu atoms have moved 0.8 Å towards the defect's site.", "These energies put the crystal 12 meV per atom above its competing phases of other formulas, which is within the functional's error, so it is taken as level with them, which narrows the chemical potentials' range or fixes them.", "At a charge of +1 the defect can capture a hole from the valence-band top, which frees 2.10 eV. The atoms then move, by 4.4 amu^½ Å in mass-weighted distance, and give 0.57 eV to phonons, so the emission peaks at 1.54 eV. Of that relaxation, 0.26 eV is the correction for the cell's size, mostly for the ions' polarisation beyond it. The motion and its forces are only those within the cell. By the forces that set off that motion, the phonons' mean energy is 52 meV. That makes the band 0.40 eV wide at half its height in the cold, and 0.46 eV at 300 K. The classical barrier to capture and the Huang–Rhys factor are too sensitive to the small forces that were left on the initial structure to be given. Any error in HSE06's gap passes into these energies. Stiff modes rule the phonons' mean energy, and far softer ones the atoms' motion, so a Huang–Rhys factor made from that energy couldn't be trusted. In our tests in GaN, this method's emission peaks were 0.15 to 0.9 eV too low.", "Where Sc has a partly filled d or f shell, its levels are less sure, since r²SCAN misplaces such a shell. That near the conduction-band bottom, and at so high a charge, (−2/−4) may not lie in the gap at all, given the error of the correction for the cell's size.", "The size correction reaches 1.6 eV, so the energy at a charge of −4 is less sure. The level (−2/−4) lies inside r²SCAN's own conduction band, and would leave the gap if it moved with that edge to HSE06's. The charge −1 is stable by only 0.12 eV, which is within this method's error, so it may not be stable at all. Its structure at a charge of −4 isn't described here, and may differ by bonds that are broken or made. Only the nearest neighbours are listed, so longer bonds may be left out. HSE06 often makes so wide a gap too narrow, by a few tenths of an eV or, in the widest, by over 2 eV, so levels may lie further from one edge or both than is given, and one just inside the true gap may be missed. The edges' error also passes into the formation energies of charged states, and of those with a shallow or localised carrier.", "At one or more charges, the potentials at the distant atoms, on which the correction for the supercell's size is aligned, disagree among themselves. So that correction is unusually uncertain there, and the values that it's likeliest to spoil aren't given."]}, "run_times": {"this_property": ["Our DFT code, r²SCAN single point, 9 runs: from 3 s (4 atoms, 196 k-points) to 84 s (60 atoms, 1 k-point, spin-polarised, charged cell) on 4 vCPUs, summing to 5.2 min.", "Our DFT code, HSE06 single point with band energies, 2 runs (4 atoms, 196 k-points): 7 s (bands at 1 k-point) and 23 s (bands at 3 k-points) on 16 vCPUs (AMD EPYC).", "Our DFT code, r²SCAN single point with band energies (4 atoms, 432 k-points, bands at 4 k-points): 3 s on 4 vCPUs (AMD EPYC).", "Our DFT code, r²SCAN DFPT Γ-point phonons, permittivity and Born charges with their ground state (4 atoms, 338 k-points, further k-points of its own for the field's response): 13 s on 4 vCPUs (AMD EPYC).", "pydefect, finite-size charge corrections, 26 runs: 2 to 3 s each on 4 vCPUs, summing to 57 s.", "Its runs, timed or not, include those on the perfect crystal, and any on an element, but not those behind its hull of competing phases."]}}